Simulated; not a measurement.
{"formula": "Hf2ZrNiPd3As4", "space_group": "Pm", "property": "plasma frequency and Fermi velocity", "method": {"name": "r²SCAN", "program": "The DFT code and BoltzTraP2 26.3.1", "known_error": "In our tests on 28 metals, its plasma frequencies missed the measured ones by 13% in the median and were mostly too high, most of all in the magnets Fe and FeSn, at 1.7 and 2.6 times the measured."}, "notes": ["BoltzTraP2 interpolated the bands from 2126 irreducible k-points. The sums over the Fermi surface are at 300 K, without spin–orbit coupling. The plasma frequency is Drude's, unscreened. All electrons are taken to have one mean free path λ, which isn't calculated. Correlations that make electrons heavier are left out."], "caution": "Some of these results are doubtful; see the notes after them.", "values": {"plasma_frequency_eV": 0.99, "rms_fermi_velocity_1e5_m_per_s": 2.83, "resistivity_times_mean_free_path_1e-16_ohm_m2": 149, "lowest_plasma_frequency_eV": 0.74, "highest_plasma_frequency_eV": 1.16, "resistivity_times_mean_free_path_along_best_axis_1e-16_ohm_m2": 99.6, "resistivity_times_mean_free_path_along_worst_axis_1e-16_ohm_m2": 268}, "structure": {"cell": {"a": 6.584, "b": 3.877, "c": 7.587, "beta": 90.27}, "sites": [["Hf", "1a", 0, 0, 0], ["Hf", "1b", 0.0766, 0.5, 0.6212], ["Zr", "1a", 0.5051, 0, 0.1304], ["Ni", "1b", 0.1685, 0.5, 0.2538], ["Pd", "1a", 0.3863, 0, 0.744], ["Pd", "1a", 0.915, 0, 0.3718], ["Pd", "1b", 0.6891, 0.5, 0.8682], ["As", "1a", 0.3024, 0, 0.4245], ["As", "1a", 0.7903, 0, 0.6818], ["As", "1b", 0.2827, 0.5, 0.9506], ["As", "1b", 0.7873, 0.5, 0.1934]], "relaxed_in": "r²SCAN", "starting_structure": "a calculated one from the Open Quantum Materials Database"}, "ground_state": {"method": "r²SCAN", "program": "dft", "energy_above_hull_meV_per_atom": 16, "magnetic_order": "none"}, "notes_on_the_results": {"notes": ["The plasma frequency is 1.16 eV along b, 1.02 at 19° from [10−1] and 0.74 at 11° from [101], with a root mean square of 0.99. On their own k-mesh, these sums have 0.083 states per eV and atom at the Fermi level.", "The resistivity times λ is 99.6 × 10⁻¹⁶ Ω m² along b, 158 at 19° from [10−1] and 268 at 11° from [101], with a harmonic mean of 149.", "In this method it has few carriers, whose number rests on a slight overlap of the bands, so these figures are only rough."]}, "run_times": {"this_property": ["r²SCAN single point with band energies, 8 runs (11 atoms, 216 k-points): from 23 s (bands at 109 k-points) to 75 s (bands at 1,063 k-points) on 16 vCPUs (AMD EPYC), summing to 6.0 min.", "BoltzTraP2, band interpolation and Boltzmann transport, 4 runs (11 atoms, 4 bands): from 3 s (109 irreducible k-points) to 17 s (2,126 irreducible k-points) on 4 vCPUs (AMD EPYC), summing to 28 s.", "Together these used 99 vCPU-minutes."]}}